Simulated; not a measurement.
{"material": "K(110) on TiSi(210) (FeB structure)", "family": "metal films on silicides and a germanide", "design": {"metal": "K(110)", "substrate": "TiSi(210)"}, "interface": "K(110) on TiSi(210) (FeB structure)", "metal_structure": "bcc", "model": "A clean film on a clean face, at 0 K. It is strained to a common cell with at least six of its atoms to a layer, and never to a smaller one or a multiple of that, even where the two lattices match, so it usually meets the face at many different sites. The work of adhesion is the work to part them, or twice the metal's surface energy if that is less. The contact angle follows from it by the Young–Dupré equation.", "method": "r²SCAN+rVV10 with PAW at 450 eV, in the DFT code. The learned potential PET-MAD searched for the face's reconstruction and the film's placing, and DFT relaxed the lowest that it found, with the ceramic's lower half held and the film's outer layers rigid. There is no dipole correction. Each material's crystal and surface energy, and an insulator's band edges, were calculated once beforehand, and aren't among this design's timed runs.", "check_against_measurements": {"summary": "No measurement of wetting was found for these crystals, so the values are unchecked. On insulating oxides and halides, the same method's changes were 0.73 J/m² off, against 0.84 for predicting none.", "properties": {}}, "known_limit": "The work to part is the strained film's, while the metal's surface energy is the unstrained one. The contact angle, the cap on the work of adhesion and any interface energy therefore mix the two, and may be biased where the strain changes the film's area by over 5%, as it does in this cell. The size of that bias wasn't calculated.", "caution": "Some of these results are doubtful; see the notes after them.", "work_of_adhesion_J_per_m2": 0.26, "work_to_part_J_per_m2": 0.97, "work_to_part_before_sides_relax_J_per_m2": 1.06, "work_to_part_by_PET_MAD_J_per_m2": 0.79, "contact_angle_degrees": 0, "metal_surface_energy_J_per_m2": 0.13, "ceramic_surface_energy_mean_of_both_faces_J_per_m2": 1.82, "first_layer_above_highest_ceramic_atom_angstrom": 2.45, "first_layer_to_nearest_ceramic_atom": {"K–Si": {"least_angstrom": 3.33, "mean_angstrom": 3.4}, "K–Ti": {"least_angstrom": 3.35, "mean_angstrom": 3.5}}, "in_the_top_angstrom_of_a_cell_of_the_bare_face": "4 Si and 4 Ti", "area_angstrom2": 145.5, "film_principal_strains": [-0.0262, -0.0603], "angle_as_laid_between_film_shortest_in_plane_bond_and_face_shortest_repeat_degrees": 55.7, "k_mesh": [5, 1, 1], "crystals": ["TiSi is indexed in Pnma, with a = 6.490 Å, b = 3.627 Å, c = 4.982 Å, as DFT relaxed it. It started from the Materials Project's entry mp-7092, which PET-MAD relaxed first."], "structure_relaxed_by_PET_MAD": {"cell_angstrom": [[0.0, 4.982, 0.0], [-29.203, 0.0, 0.0], [0.0, 0.0, 33.615]], "elements": ["Si", "Si", "Si", "Si", "Si", "Si", "Ti", "Ti", "Ti", "Ti", "Ti", "Ti", "Ti", "Ti", "Ti", "Ti", "Ti", "Ti", "Si", "Si", "Si", "Si", "Si", "Si", "Si", "Si", "Si", "Si", "Si", "Si", "Ti", "Ti", "Ti", "Ti", "Ti", "Ti", "Ti", "Ti", "Ti", "Ti", "Ti", "Ti", "Si", "Si", "Si", "Si", "Si", "Si", "Si", "Si", "Si", "Si", "Si", "Si", "Ti", "Ti", "Ti", "Ti", "Ti", "Ti", "Ti", "Ti", "Ti", "Ti", "Ti", "Ti", "Si", "Si", "Si", "Si", "Si", "Si", "Si", "Si", "Si", "Si", "Si", "Si", "Ti", "Ti", "Ti", "Ti", "Ti", "Ti", "Ti", "Ti", "Ti", "Ti", "Ti", "Ti", "Si", "Si", "Si", "Si", "Si", "Si", "K", "K", "K", "K", "K", "K", "K", "K", "K", "K", "K", "K", "K", "K", "K", "K", "K", "K", "K", "K", "K", "K", "K", "K", "K", "K", "K", "K", "K", "K", "K", "K"], "positions_angstrom": [[-8.055, 0.749, 5.5], [-17.789, 0.749, 5.5], [-27.524, 0.749, 5.5], [-3.188, 1.74, 5.5], [-12.922, 1.74, 5.5], [-22.657, 1.74, 5.5], [-5.55, 0.601, 5.908], [-15.284, 0.601, 5.908], [-25.019, 0.601, 5.908], [-0.683, 1.888, 5.908], [-10.418, 1.888, 5.908], [-20.152, 1.888, 5.908], [-7.527, 3.137, 6.324], [-17.261, 3.137, 6.324], [-26.995, 3.137, 6.324], [-2.659, 4.334, 6.324], [-12.394, 4.334, 6.324], [-22.128, 4.334, 6.324], [-0.09, 4.316, 6.177], [-9.824, 4.316, 6.177], [-19.559, 4.316, 6.177], [-4.957, 3.154, 6.176], [-14.692, 3.154, 6.176], [-24.426, 3.154, 6.176], [-1.02, 0.675, 8.049], [-10.755, 0.675, 8.049], [-20.489, 0.675, 8.049], [-5.888, 1.815, 8.049], [-15.622, 1.815, 8.049], [-25.356, 1.815, 8.049], [-3.328, 1.853, 8.169], [-13.062, 1.853, 8.169], [-22.796, 1.853, 8.169], [-8.194, 0.637, 8.169], [-17.929, 0.637, 8.169], [-27.663, 0.637, 8.169], [-0.454, 3.131, 8.676], [-10.189, 3.131, 8.676], [-19.923, 3.131, 8.676], [-5.322, 4.342, 8.676], [-15.056, 4.342, 8.676], [-24.79, 4.342, 8.676], [-2.758, 4.26, 8.822], [-12.492, 4.26, 8.822], [-22.226, 4.26, 8.822], [-7.625, 3.213, 8.822], [-17.359, 3.213, 8.822], [-27.094, 3.213, 8.822], [-8.545, 1.733, 10.439], [-18.281, 1.739, 10.437], [-28.019, 1.726, 10.426], [-3.68, 0.753, 10.438], [-13.416, 0.766, 10.428], [-23.146, 0.758, 10.441], [-5.996, 1.864, 10.647], [-15.73, 1.88, 10.65], [-25.466, 1.862, 10.644], [-1.129, 0.608, 10.652], [-10.863, 0.622, 10.642], [-20.596, 0.624, 10.647], [-3.088, 3.137, 11.171], [-12.824, 3.154, 11.167], [-22.557, 3.146, 11.179], [-7.959, 4.323, 11.171], [-17.69, 4.335, 11.169], [-27.426, 4.317, 11.164], [-5.401, 4.308, 11.231], [-15.134, 4.331, 11.23], [-24.866, 4.309, 11.225], [-0.534, 3.142, 11.23], [-10.267, 3.161, 11.225], [-20.001, 3.164, 11.228], [-1.436, 1.796, 13.136], [-11.182, 1.836, 13.092], [-20.908, 1.826, 13.107], [-6.313, 0.66, 13.103], [-16.036, 0.698, 13.131], [-25.779, 0.647, 13.098], [-8.615, 1.832, 12.948], [-18.339, 1.865, 12.939], [-28.072, 1.818, 12.916], [-3.742, 0.63, 12.942], [-13.469, 0.663, 12.924], [-23.21, 0.647, 12.952], [-5.703, 3.091, 13.374], [-15.443, 3.119, 13.369], [-25.176, 3.063, 13.347], [-0.837, 4.352, 13.369], [-10.58, 4.399, 13.351], [-20.301, 4.374, 13.368], [-3.204, 3.222, 13.875], [-12.941, 3.257, 13.871], [-22.681, 3.255, 13.896], [-8.087, 4.206, 13.884], [-17.804, 4.272, 13.876], [-27.538, 4.208, 13.866], [-6.871, 1.176, 16.38], [-3.011, 0.62, 16.368], [-14.171, 0.441, 16.273], [-10.502, 2.66, 16.375], [-21.501, 1.116, 16.372], [-17.78, 2.084, 16.372], [-28.539, 1.937, 16.249], [-25.052, 4.652, 16.403], [-7.743, 3.302, 20.434], [-4.162, 0.882, 20.688], [-15.015, 3.079, 20.434], [-11.386, 0.612, 20.418], [-22.357, 3.285, 20.444], [-18.686, 0.536, 20.48], [-29.758, 3.52, 20.258], [-26.066, 1.023, 20.515], [-7.641, 0.768, 24.366], [-3.99, 3.259, 24.366], [-14.941, 0.768, 24.366], [-11.291, 3.259, 24.366], [-22.242, 0.768, 24.366], [-18.592, 3.259, 24.366], [-29.543, 0.768, 24.366], [-25.892, 3.259, 24.366], [-7.641, 3.259, 28.115], [-3.99, 0.768, 28.115], [-14.942, 3.259, 28.115], [-11.291, 0.768, 28.115], [-22.242, 3.259, 28.115], [-18.592, 0.768, 28.115], [-29.543, 3.259, 28.115], [-25.893, 0.768, 28.115]]}, "structure_relaxed_by_DFT": {"cell_angstrom": [[0.0, 4.982, 0.0], [-29.203, 0.0, 0.0], [0.0, 0.0, 33.615]], "elements": ["Si", "Si", "Si", "Si", "Si", "Si", "Ti", "Ti", "Ti", "Ti", "Ti", "Ti", "Ti", "Ti", "Ti", "Ti", "Ti", "Ti", "Si", "Si", "Si", "Si", "Si", "Si", "Si", "Si", "Si", "Si", "Si", "Si", "Ti", "Ti", "Ti", "Ti", "Ti", "Ti", "Ti", "Ti", "Ti", "Ti", "Ti", "Ti", "Si", "Si", "Si", "Si", "Si", "Si", "Si", "Si", "Si", "Si", "Si", "Si", "Ti", "Ti", "Ti", "Ti", "Ti", "Ti", "Ti", "Ti", "Ti", "Ti", "Ti", "Ti", "Si", "Si", "Si", "Si", "Si", "Si", "Si", "Si", "Si", "Si", "Si", "Si", "Ti", "Ti", "Ti", "Ti", "Ti", "Ti", "Ti", "Ti", "Ti", "Ti", "Ti", "Ti", "Si", "Si", "Si", "Si", "Si", "Si", "K", "K", "K", "K", "K", "K", "K", "K", "K", "K", "K", "K", "K", "K", "K", "K", "K", "K", "K", "K", "K", "K", "K", "K", "K", "K", "K", "K", "K", "K", "K", "K"], "positions_angstrom": [[-8.055, 0.749, 5.5], [-17.789, 0.749, 5.5], [-27.524, 0.749, 5.5], [-3.188, 1.74, 5.5], [-12.922, 1.74, 5.5], [-22.657, 1.74, 5.5], [-5.55, 0.601, 5.908], [-15.284, 0.601, 5.908], [-25.019, 0.601, 5.908], [-0.683, 1.888, 5.908], [-10.418, 1.888, 5.908], [-20.152, 1.888, 5.908], [-7.527, 3.137, 6.324], [-17.261, 3.137, 6.324], [-26.995, 3.137, 6.324], [-2.659, 4.334, 6.324], [-12.394, 4.334, 6.324], [-22.128, 4.334, 6.324], [-0.09, 4.316, 6.177], [-9.824, 4.316, 6.177], [-19.559, 4.316, 6.177], [-4.957, 3.154, 6.176], [-14.692, 3.154, 6.176], [-24.426, 3.154, 6.176], [-1.02, 0.675, 8.049], [-10.755, 0.675, 8.049], [-20.489, 0.675, 8.049], [-5.888, 1.815, 8.049], [-15.622, 1.815, 8.049], [-25.356, 1.815, 8.049], [-3.328, 1.853, 8.169], [-13.062, 1.853, 8.169], [-22.796, 1.853, 8.169], [-8.194, 0.637, 8.169], [-17.929, 0.637, 8.169], [-27.663, 0.637, 8.169], [-0.454, 3.131, 8.676], [-10.189, 3.131, 8.676], [-19.923, 3.131, 8.676], [-5.322, 4.342, 8.676], [-15.056, 4.342, 8.676], [-24.79, 4.342, 8.676], [-2.758, 4.26, 8.822], [-12.492, 4.26, 8.822], [-22.226, 4.26, 8.822], [-7.625, 3.213, 8.822], [-17.359, 3.213, 8.822], [-27.094, 3.213, 8.822], [-8.578, 1.746, 10.428], [-18.312, 1.749, 10.426], [-28.05, 1.74, 10.417], [-3.711, 0.74, 10.428], [-13.448, 0.749, 10.418], [-23.178, 0.743, 10.429], [-6.022, 1.864, 10.65], [-15.758, 1.876, 10.654], [-25.492, 1.862, 10.646], [-1.156, 0.613, 10.656], [-10.891, 0.625, 10.646], [-20.622, 0.624, 10.65], [-3.14, 3.13, 11.133], [-12.876, 3.142, 11.129], [-22.608, 3.137, 11.133], [-8.009, 4.332, 11.133], [-17.741, 4.341, 11.132], [-27.476, 4.328, 11.13], [-5.444, 4.313, 11.229], [-15.178, 4.332, 11.228], [-24.911, 4.315, 11.219], [-0.577, 3.138, 11.23], [-10.311, 3.153, 11.221], [-20.044, 3.156, 11.228], [-1.502, 1.802, 13.118], [-11.249, 1.839, 13.075], [-20.982, 1.822, 13.077], [-6.386, 0.662, 13.073], [-16.101, 0.685, 13.114], [-25.847, 0.643, 13.08], [-8.695, 1.821, 12.936], [-18.419, 1.838, 12.926], [-28.147, 1.808, 12.908], [-3.822, 0.653, 12.928], [-13.546, 0.675, 12.911], [-23.294, 0.662, 12.936], [-5.768, 3.1, 13.364], [-15.501, 3.114, 13.354], [-25.239, 3.068, 13.326], [-0.896, 4.352, 13.361], [-10.644, 4.396, 13.332], [-20.365, 4.366, 13.363], [-3.267, 3.246, 13.838], [-13.003, 3.268, 13.833], [-22.745, 3.276, 13.848], [-8.15, 4.188, 13.842], [-17.864, 4.232, 13.836], [-27.599, 4.195, 13.834], [-6.89, 1.116, 16.329], [-3.026, 0.645, 16.323], [-14.144, 0.43, 16.239], [-10.54, 2.595, 16.315], [-21.554, 1.234, 16.309], [-17.787, 1.963, 16.331], [-28.555, 1.966, 16.23], [-25.091, 4.737, 16.324], [-7.748, 3.33, 20.409], [-4.149, 0.901, 20.611], [-15.03, 3.124, 20.354], [-11.377, 0.63, 20.406], [-22.399, 3.29, 20.361], [-18.711, 0.556, 20.482], [-29.735, 3.515, 20.272], [-26.069, 0.973, 20.497], [-7.642, 0.77, 24.353], [-3.992, 3.261, 24.353], [-14.943, 0.77, 24.353], [-11.292, 3.261, 24.353], [-22.243, 0.77, 24.353], [-18.593, 3.261, 24.353], [-29.544, 0.77, 24.353], [-25.894, 3.261, 24.353], [-7.642, 3.261, 28.102], [-3.992, 0.77, 28.102], [-14.943, 3.261, 28.102], [-11.292, 0.77, 28.102], [-22.243, 3.261, 28.102], [-18.593, 0.77, 28.102], [-29.544, 3.261, 28.102], [-25.894, 0.77, 28.102]]}, "work_of_adhesion_is_capped": "The calculated work to part is larger than the metal's own work of cohesion, so the work of adhesion is the latter. The work to part is the interface's, and a margin of under about 0.1 J/m² doesn't settle which would break first.", "notes_on_the_results": {"warnings": ["The first layer's atoms have moved sideways against one another by 1.3 Å in rms, so that layer has turned or rearranged under the rest of the film, and the results are for that structure. In PET-MAD this placing takes 0.79 J/m² to part, against a median of 0.77 for all 16."]}, "run_times": ["search of a film's placings with PET-MAD (128 atoms): 54 s on 16 vCPUs (Intel Xeon).", "r²SCAN+rVV10 relaxation of a slab, 5 runs (32 to 128 atoms): 24 to 292 s each on 16 vCPUs (AMD EPYC, Intel Xeon)."]}